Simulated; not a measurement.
{"material": "amorphous Zr₂Al₂O₇", "defect": "Rh in place of Al", "method": "These results are calculated by density functional theory, in the hybrid HSE06 unless a key names another functional. The film is modelled by 6 periodic cells, with no surface, which were chosen from 8 for a low energy and a wide gap. First the learned potential PET-MAD-S 1.6 quenched them from the melt at about 60 K/ps, with springs to keep hot anions from pairing. r²SCAN then aged each by keeping whichever of over 100 local disturbances lowered it, and r²SCAN+rVV10 relaxed it to zero stress. Plain r²SCAN then relaxed its atoms once more. Each site is a random Al atom of a cell. The film only relaxes about the defect, and isn't melted or annealed with it, so an impurity that was there during growth may be bonded otherwise. Our plane-wave PAW DFT code relaxed each charge at fixed volume and spin, first in r²SCAN (500 eV) from distorted starts and from the neighbouring charges' structures, and then in HSE06 (450 eV) from the best of those, at Γ. Spin–orbit coupling and zero-point motion are left out. Charged cells have Kumagai and Oba's correction, and vertical levels that of Gake et al., both in our own code, with the film's dielectric constants from perturbation theory in r²SCAN, at Γ in one to three of its cells.", "known_error": "In our tests, mostly on vacancies, H and main-group guests in oxides and nitrides, a site's thermodynamic level in HSE06 moved by 0.05 eV in VASP at the same structures (root mean square), by 0.2 in a cell four times as large, and by 0.2 with 60% more starts, which moved a mean of six sites by 0.1. Most hardly moved, and a few by 1 eV or more. Those starts moved HSE06's vertical levels by 0.4 eV, and formation energies in both HSE06 and r²SCAN by 0.2, apart from two sites in Si₃N₄. Where we compared them, HSE06's gaps of such cells lay from about 1.5 eV under measured ones (SiO₂ and AlN) to about 1 over (Nb₂O₅), so whether a level near an edge is in a real film's gap isn't settled.", "check_against_measurements": "In HSE06, eleven vertical levels in amorphous oxides were 0.9 eV from measured absorption, photoemission and detrapping energies (root mean square), which misses our bar of 0.6, though an absorption also has the attraction that these leave out. The error in a change was 1.2 eV, against 2.1 for predicting none. HSE06's thermodynamic levels in two silicate glasses failed against redox potentials in melts: under 80% of pairs were in order, and changes were worse than predicting none. A melt compensates each charge and these cells don't, and the errors follow the defect's charge, by about 1 eV for each unit.", "definitions": "A level is the Fermi level at which two relaxed charges are equal in energy, whatever barrier lies between them. A vertical level keeps the atoms of its first charge, and has no attraction between electron and hole. Each method's edges are its own highest filled and lowest empty levels of the same cell with nothing added. They can be tail states, and they and the film's own traps can lie on the miscoordinated atoms that a fast quench leaves. U is the level at which a charge gains an electron less that at which it loses one. It is given only at sites where every carrier is on or beside the defect, and the spin on the Rh changes in both steps with no bond between anions made or broken, so its mean needn't be the difference of the mean levels. A carrier counts as spread if under about half of it lies in a sphere of 15 atoms' volume. So small a cell can't hold a shallow, hydrogen-like state. A state with no unpaired electron is spin-restricted. Each method has its own state of each charge, which is the lowest that it found, except that one with a spread carrier has to be 0.7 eV lower to count, and one with a carrier trapped elsewhere 0.5 eV. Charges that weren't tried can be lower, as the film itself can trap further carriers. A bond is any contact within 0.45 Å of the covalent radii's sum that no third atom bridges at over 80°. Formation energies have the Fermi level at the method's own valence edge, and exchange atoms with fcc Rh and fcc Al. They leave out what the glass itself gained, where undoing the defect shows a gain. If the Rh held all the change, its formal valence would be the charge plus 3. An atom's spin or share is that in its Voronoi cell.", "charges_tried": ["+1", "0", "−1", "−2"], "site": "2 of 6", "place_angstrom": [6.21, 3.18, 7.43], "bonds_of_the_Al_that_was_there_in_r2scan": "O at 1.80, O at 1.82, O at 1.83, O at 1.84, O at 1.86 Å", "the_host_cells_atoms_by_number_of_bonds_in_r2scan": {"Al": {"4": 7, "5": 10, "6": 3}, "O": {"2": 1, "3": 44, "4": 24, "5": 1}, "Zr": {"5": 1, "6": 4, "7": 10, "8": 5}}, "structure_before_relaxing_made_from_the_r2scan_host": {"lattice_angstrom": [[10.906, -0.056, -0.169], [-0.057, 10.584, 0.031], [-0.17, 0.031, 10.558]], "positions_angstrom": {"Al1": [3.55, 3.93, 9.39], "Al2": [6.1, 5.06, 1.66], "Al3": [6.37, 8.73, 8.16], "Al4": [2.34, 6.41, 5.36], "Al5": [7.37, 2.56, -0.12], "Al6": [3.26, 8.27, 7.89], "Al7": [9.19, 10.02, 7.3], "Al8": [7.34, 7.09, 10.39], "Al9": [3.85, 9.82, 2.45], "Al10": [1.69, 1.82, 9.35], "Al11": [5.55, 7.2, 3.31], "Al12": [10.15, 10.46, 10.35], "Al13": [8.52, 5.2, 7.94], "Al14": [10.39, 1.71, 5.35], "Al15": [9.75, 10.48, 2.83], "Al16": [2.32, 9.44, 0.17], "Al17": [3.51, 9.02, 5.2], "Al18": [0.51, 7.87, 9.12], "Al19": [1.7, 11.08, 6.83], "O20": [8.63, 7.05, 11.61], "O21": [9.28, 9.27, 5.56], "O22": [7.06, 4.76, 7.01], "O23": [3.32, 0.02, 4.25], "O24": [10.43, 8.75, 7.73], "O25": [4.67, 5.93, 2.3], "O26": [8.99, 6.41, 6.73], "O27": [6.18, 1.02, -0.25], "O28": [7.41, 1.8, 1.68], "O29": [6.36, 7.21, 7.3], "O30": [5.49, 0.22, 2.3], "O31": [6.04, 6.27, 0.26], "O32": [1.94, 3.55, 8.69], "O33": [9.99, 4.17, 8.03], "O34": [9.24, 3.93, 2.27], "O35": [2.39, 9.46, 6.8], "O36": [4.09, 9.04, 0.71], "O37": [6.7, 1.2, 4.71], "O38": [6.93, 7.88, 4.49], "O39": [4.21, 8.38, 3.57], "O40": [0.64, 4.02, 0.69], "O41": [9.15, 10.62, 1.08], "O42": [0.5, 9.16, -0.08], "O43": [4.7, 9.33, 8.39], "O44": [0.96, 0.86, 5.25], "O45": [6.14, 3.69, 0.49], "O46": [4.06, 6.75, 8.67], "O47": [0.84, 3.34, 3.15], "O48": [7.54, 2.78, 8.6], "O49": [1.65, 8.02, 4.74], "O50": [10.92, 3.38, 5.59], "O51": [9.26, 1.2, 6.61], "O52": [9.32, 6.59, 4.29], "O53": [0.67, 1.4, 7.9], "O54": [0.88, 6.72, 7.64], "O55": [3.35, 5.02, 0.09], "O56": [2.49, 0.24, 9.57], "O57": [-0.05, 6.53, 10.08], "O58": [3.41, 3.38, 2.35], "O59": [6.54, 8.3, 1.95], "O60": [11.32, 0.77, 2.28], "O61": [11.07, 1.51, 10.19], "O62": [7.11, 5.95, 2.95], "O63": [2.27, 8.2, 9.41], "O64": [4.89, 4.11, 8.3], "O65": [5.38, 5.88, 4.95], "O66": [2.07, 9.42, 2.02], "O67": [2.35, 6.92, 1.37], "O68": [2.64, 5.55, 3.83], "O69": [3.66, 2.33, 10.12], "O70": [8.97, 2.99, 10.47], "O71": [9.2, 0.17, 8.93], "O72": [9.46, 1.5, 3.8], "O73": [3.62, 7.45, 6.23], "O74": [7.02, 8.71, 9.83], "O75": [3.27, 2.56, 4.76], "O76": [5.43, 3.31, 5.74], "O77": [3.28, 1.29, 7.22], "O78": [8.42, 4.11, 4.71], "O79": [0.2, 5.95, 2.46], "O80": [8.19, 5.76, 9.53], "O81": [10.3, 8.76, 2.85], "O82": [5.84, 3.52, 2.98], "O83": [8.05, 9.89, 3.18], "O84": [5.15, 9.82, 5.7], "O85": [5.7, 1.45, 7.48], "O86": [7.44, 9.72, 7.21], "O87": [2.92, 5.02, 6.4], "O88": [0.59, 5.84, 5.43], "O89": [3.26, 0.96, 1.84], "Zr90": [4.24, 4.26, 4.19], "Zr91": [4.08, 6.97, 0.2], "Zr92": [8.42, 7.77, 2.87], "Zr93": [4.92, 5.83, 7.11], "Zr94": [7.63, 2.58, 3.56], "Zr95": [2.12, 1.52, 3.42], "Zr96": [1.18, 7.86, 2.78], "Zr97": [10.49, 2.47, 1.46], "Zr98": [7.51, 5.91, 5.24], "Zr99": [4.69, 1.32, 5.65], "Zr100": [6.97, 10.15, 1.22], "Zr101": [7.13, 9.82, 5.18], "Zr102": [10.48, 7.59, 5.98], "Zr103": [9.57, 2.16, 8.51], "Zr104": [4.47, 0.68, 8.89], "Zr105": [0.96, 4.65, 7.22], "Zr106": [4.93, 2.12, 1.46], "Zr107": [10.36, 4.63, 3.93], "Zr108": [2.13, 4.92, 1.82], "Zr109": [9.77, 5.38, 10.95], "Rh110": [6.21, 3.18, 7.43]}}, "gap_in_hse06_ev": 5.45, "gap_in_r2scan_ev": 4.21, "levels": [{"charges": "+1/0", "above_valence_edge_in_hse06_ev": 1.6, "below_conduction_edge_in_hse06_ev": 3.84, "above_valence_edge_in_r2scan_ev": 1.1}, {"charges": "0/−1", "above_valence_edge_in_hse06_ev": 2.73, "below_conduction_edge_in_hse06_ev": 2.72, "above_valence_edge_in_r2scan_ev": 1.95}, {"charges": "−1/−2", "above_valence_edge_in_hse06_ev": 3.93, "below_conduction_edge_in_hse06_ev": 1.51, "above_valence_edge_in_r2scan_ev": 3.11}], "vertical_levels": [{"from_charge": "+1", "to_charge": "0", "above_valence_edge_in_hse06_ev": 2.52, "below_conduction_edge_in_hse06_ev": 2.92}, {"from_charge": "0", "to_charge": "+1", "above_valence_edge_in_hse06_ev": 0.7, "below_conduction_edge_in_hse06_ev": 4.74}, {"from_charge": "0", "to_charge": "−1", "above_valence_edge_in_hse06_ev": 4.1, "below_conduction_edge_in_hse06_ev": 1.35}, {"from_charge": "−1", "to_charge": "0", "above_valence_edge_in_hse06_ev": 1.32, "below_conduction_edge_in_hse06_ev": 4.12}, {"from_charge": "−1", "to_charge": "−2", "above_valence_edge_in_hse06_ev": 5.14, "below_conduction_edge_in_hse06_ev": 0.3}, {"from_charge": "−2", "to_charge": "−1", "above_valence_edge_in_hse06_ev": 2.56, "below_conduction_edge_in_hse06_ev": 2.89}], "u_by_charge_in_hse06_ev": {"0": 1.12, "−1": 1.21}, "states_in_hse06": [{"charge": "+1", "unpaired_electrons": 1, "carriers": "on or beside the defect", "lowest_of_the_charges_tried_at_fermi_levels": "below 1.60 eV", "formation_energy_in_r2scan_ev": 6.37, "correction_included_in_hse06_ev": 0.27, "bonds_of_the_added_Rh": "O at 1.88, O at 1.89, O at 1.90, O at 1.96, O at 1.97 Å", "atoms_with_most_spin": [{"atom": "Rh110", "spin": 0.63}, {"atom": "O76", "spin": 0.14, "from_the_added_atom_angstrom": 1.9, "bonds": "Rh at 1.90, Zr at 2.17, Zr at 2.21, Zr at 2.78 Å"}, {"atom": "O48", "spin": 0.1, "from_the_added_atom_angstrom": 1.9, "bonds": "Al at 1.83, Rh at 1.89, Zr at 2.20 Å"}], "other_minima": [{"uncorrected_energy_over_this_in_hse06_ev": 0.18, "unpaired_electrons": 3}], "unpaired_electrons_tried_in_either_method": [1, 3, 5], "starts": {"HSE06": 2, "r²SCAN": 11}, "largest_force_ev_per_angstrom": 0.037, "relaxed_positions_of_atoms_that_moved_over_0.15_angstrom": {"O48": [7.55, 2.7, 8.73], "O76": [5.25, 3.36, 5.8], "O85": [5.72, 1.27, 7.48], "Rh110": [6.32, 3.04, 7.34]}}, {"charge": "0", "unpaired_electrons": 0, "carriers": "on or beside the defect", "lowest_of_the_charges_tried_at_fermi_levels": "above 1.60 eV and below 2.73 eV", "formation_energy_in_r2scan_ev": 7.47, "bonds_of_the_added_Rh": "O at 1.95, O at 1.95, O at 1.97, O at 1.98, O at 1.98 Å", "other_minima": [{"uncorrected_energy_over_this_in_hse06_ev": 0.16, "unpaired_electrons": 2}], "unpaired_electrons_tried_in_either_method": [0, 2, 4], "starts": {"HSE06": 2, "r²SCAN": 13}, "largest_force_ev_per_angstrom": 0.007, "relaxed_positions_of_atoms_that_moved_over_0.15_angstrom": {"O48": [7.58, 2.64, 8.76], "O76": [5.25, 3.34, 5.69], "O85": [5.71, 1.2, 7.45], "Rh110": [6.31, 3.05, 7.33]}}, {"charge": "−1", "unpaired_electrons": 1, "carriers": "on or beside the defect", "lowest_of_the_charges_tried_at_fermi_levels": "above 2.73 eV and below 3.93 eV", "formation_energy_in_r2scan_ev": 9.41, "correction_included_in_hse06_ev": -0.1, "bonds_of_the_added_Rh": "O at 1.98, O at 1.99, O at 2.03, O at 2.04, O at 2.37 Å", "atoms_with_most_spin": [{"atom": "Rh110", "spin": 0.85}], "unpaired_electrons_tried_in_either_method": [1, 3], "starts": {"HSE06": 1, "r²SCAN": 13}, "largest_force_ev_per_angstrom": 0.021, "relaxed_positions_of_atoms_that_moved_over_0.15_angstrom": {"Al3": [6.39, 8.88, 8.38], "Al8": [7.22, 7.04, 10.07], "O20": [8.49, 7.02, 11.49], "O29": [6.46, 7.13, 8.21], "O37": [6.77, 0.97, 4.66], "O48": [7.58, 2.63, 8.72], "O64": [4.77, 4.19, 8.25], "O74": [7.03, 8.88, 10.04], "O76": [5.75, 3.12, 5.22], "O82": [5.82, 3.54, 2.82], "O85": [5.82, 1.08, 7.37], "O86": [7.5, 9.53, 7.22], "Zr93": [5.0, 5.85, 7.27], "Zr94": [7.48, 2.53, 3.66], "Zr98": [7.52, 5.77, 5.1], "Zr99": [4.79, 1.23, 5.59], "Zr101": [7.18, 9.67, 5.19], "Rh110": [6.45, 2.95, 7.13]}}, {"charge": "−2", "unpaired_electrons": 0, "carriers": "on or beside the defect", "lowest_of_the_charges_tried_at_fermi_levels": "above 3.93 eV", "formation_energy_in_r2scan_ev": 12.52, "correction_included_in_hse06_ev": 0.01, "bonds_of_the_added_Rh": "O at 1.94, O at 2.00, O at 2.03, O at 2.04 Å", "other_minima": [{"uncorrected_energy_over_this_in_hse06_ev": 0.76, "unpaired_electrons": 2}], "unpaired_electrons_tried_in_either_method": [0, 2, 4], "starts": {"HSE06": 2, "r²SCAN": 13}, "largest_force_ev_per_angstrom": 0.058, "relaxed_positions_of_atoms_that_moved_over_0.15_angstrom": {"Al1": [3.4, 3.92, 9.43], "Al3": [6.41, 8.9, 8.4], "Al5": [7.37, 2.55, 0.06], "Al8": [7.21, 7.05, 10.09], "Al10": [1.48, 1.7, 9.23], "Al19": [1.83, 11.11, 6.72], "O20": [8.48, 7.03, 11.51], "O22": [7.01, 4.91, 6.97], "O28": [7.33, 1.8, 1.81], "O29": [6.48, 7.15, 8.25], "O32": [1.83, 3.42, 8.72], "O33": [9.83, 4.13, 7.93], "O34": [9.32, 4.02, 2.18], "O37": [6.75, 0.9, 4.61], "O46": [3.97, 6.86, 8.73], "O48": [7.3, 2.79, 8.85], "O51": [9.25, 1.09, 6.47], "O53": [0.68, 1.17, 7.77], "O64": [4.63, 4.29, 8.31], "O65": [5.38, 5.79, 5.09], "O69": [3.86, 2.4, 10.14], "O74": [7.05, 8.89, 10.07], "O76": [5.85, 3.1, 5.18], "O84": [5.23, 9.69, 5.69], "O85": [5.9, 1.05, 7.37], "O86": [7.55, 9.49, 7.23], "O87": [2.81, 5.03, 6.52], "Zr93": [4.98, 5.86, 7.31], "Zr94": [7.46, 2.53, 3.74], "Zr98": [7.51, 5.78, 5.12], "Zr99": [4.87, 1.23, 5.6], "Zr101": [7.24, 9.66, 5.21], "Zr103": [9.05, 2.24, 8.25], "Zr104": [4.53, 0.86, 8.84], "Rh110": [6.54, 2.93, 7.07]}}]}